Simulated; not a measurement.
{"formula": "Cu2MnAl", "space_group": "Fm-3m", "property": "relaxed structure and ground state", "method": {"name": "B3LYP", "program": "dft", "in_general": "The crystal is relaxed with density functional theory in a plane-wave PAW code, using B3LYP, a hybrid functional that was fitted to molecules, with a fifth of exact exchange, with spin. DFT starts from a learned potential's guess (PET-MAD or PET-OMat) where that lies near the starting structure, and from the starting structure too where the guess goes far. A few collinear magnetic orders are tried wherever a moment survives, and the relaxation keeps the starting symmetry unless such an order lowers it. All this is at 0 K, for perfectly ordered crystals, without zero-point energy, spin–orbit coupling, a Hubbard U or long-range dispersion forces. Here r²SCAN relaxes each crystal first and searches its magnetic orders. B3LYP then relaxes it again on a coarser k-mesh, and its energy is corrected to the usual mesh by the change that r²SCAN shows between the two. In HSE06, where we tested it, that leaves an error of about 2 meV per atom in an insulator, and up to 20 in a metal. Where both functionals give a crystal no moments and a gap of over 0.15 eV, and r²SCAN shows that the coarser mesh displaces its structure, that is corrected in the same way.", "caveats": ["In a magnetic alloy or element, B3LYP has several states of the d orbitals, and one of lower symmetry may lie below this one. In our tests in HSE06 one did in four of eight such metals, by 0.04 to 0.21 eV per atom. Opposed spins can themselves lower the symmetry and reach such a state, so the difference between the two orders may be off by as much."]}, "notes": ["In a magnetic alloy or element, B3LYP has several states of the d orbitals, and one of lower symmetry may lie below this one. In our tests in HSE06 one did in four of eight such metals, by 0.04 to 0.21 eV per atom. Opposed spins can themselves lower the symmetry and reach such a state, so the difference between the two orders may be off by as much.", "B3LYP began from r²SCAN's result, and ran on a coarser k-mesh. Its energy is corrected to the usual mesh by the change that r²SCAN shows between the two, which in a metal leaves it uncertain by 5 to 20 meV per atom."], "values": {"volume_Å3_per_atom": 13.73, "density_g_per_cm3": 6.32, "formation_energy_eV_per_atom": -0.213, "band_gap_eV": 0.0, "magnetic_order": "ferromagnetic", "net_spin_moment_μB_per_formula_unit": 3.63, "largest_atomic_spin_moment_μB": 3.9}, "structure": {"cell": {"a": 6.034}, "sites": [["Cu", "8c", 0.25, 0.25, 0.25], ["Mn", "4a", 0, 0, 0], ["Al", "4b", 0.5, 0.5, 0.5]], "relaxed_in": "B3LYP", "starting_structure": "a measured one from the Crystallography Open Database", "before_relaxation": {"space_group": "Fm-3m", "cell": {"a": 5.95}, "sites": [["Cu", "8c", 0.25, 0.25, 0.25], ["Mn", "4a", 0, 0, 0], ["Al", "4b", 0.5, 0.5, 0.5]]}}, "measured": ["Measured at an unlisted temperature: a = 5.950 Å (Wyckoff, The Structure of Crystals, second edition, 1931; COD 5910083). Cells that old were often given in kX units, and so may be 0.2% too short. The relaxed volume is 4.3% larger."], "notes_on_the_results": {"notes": ["Relaxed Cu₂MnAl: space group Fm-3m, 4 atoms in the primitive cell, 13.73 Å³ per atom, 6.32 g/cm³", "Neighbours: Cu has 4 Al at 2.61 Å, 4 Mn at 2.61 Å and 6 Cu at 3.02 Å. Mn has 8 Cu at 2.61 Å and 6 Al at 3.02 Å. Al has 8 Cu at 2.61 Å and 6 Mn at 3.02 Å.", "Formation energy: −0.213 eV per atom, from fcc Cu (space group Fm-3m), antiferromagnetic δ-Mn (space group Im-3m, not its usual form) and fcc Al (space group Fm-3m).", "Magnetism: undecided, since B3LYP can't rank its best parallel and opposed orders. The results here are for the one that is ferromagnetic, with a net moment of 3.63 μB per formula unit (μ₀M = 0.769 T). The moments within atomic spheres, whose radii are about 0.4 of each atom's shortest bond and so grow with it, are Cu −0.04, Mn 3.90, Al −0.11 μB. r²SCAN searched the magnetic orders from five collinear starts, and its best with opposed spins was then relaxed in B3LYP too. In B3LYP that lies 26 meV per Mn above parallel spins, give or take 80 on these k-meshes, which is too little to rank them. In r²SCAN itself, the best order with opposed spins lies 96 meV per Mn above parallel spins.", "r²SCAN had relaxed the crystal to 12.88 Å³ per atom.", "Band gap (B3LYP): none, so it is a metal."]}, "run_times": {"this_calculation": ["r²SCAN single point, 12 runs (spin-polarised): from 3 s (4 atoms, 432 k-points) to 16 s (8 atoms, 768 k-points) on 4 vCPUs, summing to 1.7 min.", "r²SCAN single point (16 atoms, 384 k-points, spin-polarised): 16 s on 16 vCPUs (AMD EPYC).", "r²SCAN relaxation, 2 runs (4 atoms, spin-polarised): 7 s (9×9×9 k-mesh, 5 steps) and 10 s (16×16×16 k-mesh, 4 steps) on 4 vCPUs.", "r²SCAN relaxation, 4 runs (spin-polarised): from 8 s (8 atoms, 768 k-points, 4 steps) to 18 s (8 atoms, 392 k-points, 5 steps) on 16 vCPUs (AMD EPYC), summing to 56 s.", "B3LYP single point, 4 runs (spin-polarised): from 65 s (4 atoms, 432 k-points) to 4.0 min (8 atoms, 216 k-points) on 16 vCPUs, summing to 8.1 min.", "B3LYP relaxation, 2 runs (spin-polarised, 5 steps): 8.0 min (4 atoms, 432 k-points) and 18 min (8 atoms, 216 k-points) on 16 vCPUs (AMD EPYC).", "Together these used 9.5 vCPU-hours."]}}